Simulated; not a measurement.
{"fragment": "CN", "formula": "CN", "face": "Ru(0001)", "about": "Part of a network of reactions for the thermal atomic layer deposition of Ru on itself. The slab was cut from the crystal at rev-vdW-DF2's lattice (a = 2.711, c = 4.276 Å), and is 6.4 Å thick, with its lowest 50% of atoms held. In rev-vdW-DF2's tests of this slab with Cl, CO and an adatom, a finer k-mesh than the energies' moved an energy of adsorption by up to 0.01 eV (0.5%), a wider cell (where the site was the same) by 0.01 eV (0.6%), and more held layers by 0.07 eV (3.3%), where the percentages are of those energies' mean size.", "method": "Plane-wave PAW DFT. rev-vdW-DF2 made the structures and vibrations, from starts that learned potentials proposed, and r²SCAN+rVV10, optB88-vdW and RPBE are single points on those structures. optB88-vdW is close kin to rev-vdW-DF2, so their agreement shows little, and RPBE has no dispersion, so it binds large fragments too weakly. A star marks what is adsorbed. Each fragment is alone in its cell on a clean face, where a film that grows is crowded and rough. Energies are electronic, with no zero-point energy unless they say so. The slab is Ru64, with its lowest 32 atoms held, in a cell of 1.02 nm² by 22.5 Å, with a dipole correction. Its k-mesh is 2×2 shifted for structures and 3×3 shifted for energies, which are extrapolated from a Gaussian smearing of 0.2 eV. Each energy had a search for lower electronic states. rev-vdW-DF2's also tested for a magnet, and the other methods have spin only where it found one. Free molecules and solids were relaxed in rev-vdW-DF2 too, in cells and meshes of their own, and each method has one cutoff for them and the slab. Atoms count as bonded within 1.22 times the sum of their covalent radii plus 0.1 Å, and hollows of different stacking aren't told apart. Wavenumbers are with the slab held still, so by the reduced mass the stretch of a bond to one of its atoms is too low, by up to about half where that atom is much the lighter.", "search": "The learned potential PET-MAD relaxed 40 starts, which were made by docking it at random sites. It then tried 16 changes to the lowest. Another learned potential relaxed 48 more starts. DFT relaxed 5 of the proposed structures.", "known_errors": ["Against 9 binding energies of H, O and small molecules on Ru, Rh and Ir, derived from measurements, the mean absolute error was 0.33 eV (29% of the mean size) in rev-vdW-DF2, 0.49 (43%) in r²SCAN+rVV10, 0.33 (29%) in optB88-vdW and 0.29 (25%) in RPBE. In rev-vdW-DF2, all of them were too strong. RPBE's error is mostly that of NH₃ and two alkanes, which it binds too weakly or not at all. In rev-vdW-DF2, 7 differences between them of over 0.2 eV (0.61 on average) were 25% off, and 100% had the right sign. So rev-vdW-DF2 missed our pass mark (0.2 eV and 25%, with differences under 50% off and 85% right in sign). Trends between faces are barely tested. No measured case had a halogen, a precursor or a large ligand, or was on Mo or a compound.", "A random 75 early fragments were searched again, about three times as hard and from another seed. In rev-vdW-DF2 that found a state over 0.1 eV lower (3% of a mean formation energy) in 6 of them, by at most 0.8 eV. The larger ones among them had had about 50 to 65 starts on PET-MAD, where later ones have 112."], "formation_energy_eV": {"reaction": "CH4(g) + NH3(g) → CN* + 3.5 H2(g)", "rev-vdW-DF2": 1.68, "r²SCAN+rVV10": 1.82, "optB88-vdW": 1.68, "RPBE": 2.3, "range": "0.62 eV, 33% of their mean size (0.14 eV without RPBE)", "signs": "agree"}, "in_rev-vdW-DF2": {"bonded": "C to 3 Ru; N to 2 Ru", "bonds_to_the_slab_Å": {"C1–Ru(s)": [1.97, 2.23, 2.24], "N2–Ru(s)": [2.3, 2.31]}, "own_bonds_Å": {"C1–N2": 1.24}, "bader_charge_e": -0.77, "bader_charges_e": {"C1": 0.35, "N2": -1.11}, "work_function_eV": {"clean": 5.3, "with_it": 5.48}, "d_band_centre_of_the_bonded_atoms_when_clean_eV": -1.46, "largest_move_of_a_slab_atom_Å": 0.09, "wavenumbers_cm-1": "175 198 304 315 444 1589", "poses_and_their_eV_above_it_on_the_structures_mesh": [["C to 3 Ru; N to 2 Ru", 0.0], ["C to 3 Ru; N to 2 Ru", 0.06]], "structure_Å": "C1 0.00 0.00 1.44; N2 -0.01 -1.17 1.87; Ru(s) -1.40 -1.04 0.04; Ru(s) 1.39 -1.04 0.04; Ru(s) 0.00 1.41 0.06"}, "run_times": ["a search for a fragment's poses with the learned potential PET-MAD (66 atoms): 95 s on 16 vCPUs (AMD EPYC).", "relaxations with a learned potential, and not DFT (66 atoms): 7 s on one shared H100.", "rev-vdW-DF2 relaxation of a slab, 6 runs (64 to 66 atoms): 29 to 71 s each on 16 vCPUs (AMD EPYC).", "rev-vdW-DF2 single point on a slab, with a search for lower electronic states, 3 runs (64 to 66 atoms): 16 to 310 s each on 16 vCPUs (AMD EPYC).", "r²SCAN+rVV10 single point on a slab, with a search for lower electronic states, 2 runs (64 to 66 atoms): 107 to 130 s each on 16 vCPUs (AMD EPYC).", "optB88-vdW single point on a slab, with a search for lower electronic states, 2 runs (64 to 66 atoms): 32 to 47 s each on 16 vCPUs (AMD EPYC).", "RPBE single point on a slab, with a search for lower electronic states, 2 runs (64 to 66 atoms): 24 to 40 s each on 16 vCPUs (AMD EPYC).", "rev-vdW-DF2 force constants of an adsorbate by finite differences in the DFT code (66 atoms): 140 s on 16 vCPUs (AMD EPYC)."]}